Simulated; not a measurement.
{"material": "amorphous Al₅₆Zr₂₆Hf₁₈ oxynitride with 50% N", "nominal_atomic_percent": {"Al": 23.57, "Hf": 7.58, "N": 28.96, "O": 28.96, "Zr": 10.94}, "how_its_cells_were_made": "The learned potential PET-MAD-S 1.6 cooled 6 melts of about 101 atoms (starting temperature 3600 to 4300 K) at 79 to 95 K/ps, with its pressure corrected to DFT's, to 45% of their starting temperature, and then to 300 K in a few ps. VASP, in r²SCAN+rVV10 without spin, then relaxed each glass's atoms and volume at 0 K. Springs kept the hot anions from pairing. So fast a quench leaves more disorder than a real glass has, and the composition may really crystallise or unmix.", "cells": 6, "density": {"method": "The volume that VASP's r²SCAN+rVV10 gave after the learned potential's quench.", "known_error": "It was 4% from the measured density (root mean square) in 45 oxide glasses and dense films.", "g_per_cm3": 5.29}, "thermal_conductivity": {"method": "Calculated by the harmonic theory of Allen and Feldman, in r²SCAN+rVV10 without spin, by our plane-wave PAW DFT code. That relaxed each cell's atoms again at its volume, to 0.003 eV/Å, and found its force constants by perturbation theory, at 500 eV and Γ. They were interpolated to 4×4×4 wavevectors, with the long-ranged forces of the Born charges. A mode's diffusivity sums its couplings to the others by the heat flux, and we gave that sum's delta function a Gaussian's standard deviation of 1.3 to 1.4 meV, which is four spacings of the lower half of the modes. The modes have Bose–Einstein statistics, and the structure is frozen at every temperature. Anharmonicity, the long free paths of sound waves, any electrons' heat and a film's interfaces are left out.", "known_error": "It usually reads low, and it failed its check on films. For about 55 bulk oxide glasses at room temperature, it gave a median 0.8 of the measured value, and 0.65 to 1.1 for eight in ten. About a quarter of those were measured as diffusivities, which we multiplied by our own heat capacities. For 19 oxide and nitride films the median was 0.8 too, but that range was 0.5 to 1.6, and it predicted the changes between one laboratory's films no better than assuming none. In–Zn and In–Ga–Zn oxides read 0.45 to 0.75, and no oxide of Hf or Zr could be checked. Other temperatures are nearly unchecked, and the cold values can be much lower still, as Si₃N₄'s was at 100 K.", "numerical_tests": "In tests on three to fourteen oxide cells each, other k-points, a higher cutoff or HSE06 moved the value at 300 K by under 2%. Twice the atoms moved Al₂O₃'s by 2%, and SiO₂'s by −1 ± 8%. VASP's force constants, with our own sum, agreed within 3% in two cells.", "cautions": ["Some of these results are doubtful; see the notes after them."], "at_300_k_w_per_m_k": 0.927, "its_standard_error_over_the_cells": 0.02, "by_cell_at_300_k_w_per_m_k": {"1": 0.912, "2": 0.917, "3": 0.914, "4": 0.9, "5": 0.911, "6": 1.01}, "thermal_diffusivity_at_300_k_mm2_per_s": 0.392, "by_temperature_w_per_m_k": {"100 K": 0.384, "150 K": 0.577, "200 K": 0.729, "250 K": 0.843, "300 K": 0.927, "400 K": 1.04, "500 K": 1.1, "600 K": 1.14}, "notes_on_the_results": {"cautions": ["In cell 6, halving or doubling the Gaussian changes the value at 100 K by 11%."]}}, "minimum_thermal_conductivity": {"method": "Cahill and Pohl's formula, for comparison, with the speeds of sound from Voigt's averages of VASP's r²SCAN+rVV10 elastic constants. For those a learned potential proposed how the ions follow a strain.", "known_error": "For about 75 oxides and nitrides, the value at 300 K was a median 1.0 times the measured one, and 0.7 to 1.6 for eight in ten. Such cells' Young's moduli average about a fifth under the measured ones, so the speeds are probably a tenth low.", "longitudinal_and_transverse_speeds_km_per_s": [6.45, 3.47], "at_300_k_w_per_m_k": 1.2, "at_high_temperature_w_per_m_k": 1.4}, "thermodynamics": {"method": "Our harmonic sums over the same r²SCAN+rVV10 modes of our DFT code, at constant volume.", "known_error": "They weren't checked against measurements. They leave out anharmonicity, expansion, the glass transition and the configurational entropy.", "heat_capacity_j_per_g_k": {"100 K": 0.153, "150 K": 0.249, "200 K": 0.331, "250 K": 0.396, "300 K": 0.447, "400 K": 0.515, "500 K": 0.555, "600 K": 0.58}, "vibrational_entropy_at_300_k_j_per_k_and_mole_of_atoms": 16.0, "zero_point_energy_mev_per_atom": 81.2}, "vibrations": {"method": "Our sums over the same harmonic r²SCAN+rVV10 modes and Allen–Feldman diffusivities of our DFT code, with the cells pooled. A participation ratio is 1 where all atoms share a mode's energy equally.", "known_error": "They weren't checked against measurements. In four cells of various glasses, VASP's wavenumbers agreed within about 5 cm⁻¹ (root mean square). So small a cell describes the lowest band poorly, and overstates a localised mode's participation ratio.", "columns": ["per cent of the modes", "their mean diffusivity in mm²/s", "per cent of the conductivity at 300 K", "their mean participation ratio at Γ", "per cent of the infrared intensity at Γ, by the Born charges of every cell"], "by_wavenumber_per_cm": {"0 to 50": [0.8, 1.384, 3.9, 0.08, 0.1], "50 to 100": [4.6, 0.579, 9.7, 0.16, 0.6], "100 to 150": [6.8, 0.435, 10.7, 0.2, 1.2], "150 to 200": [7.1, 0.411, 10.2, 0.31, 2.1], "200 to 250": [7.4, 0.431, 10.7, 0.39, 3.6], "250 to 300": [7.3, 0.415, 9.7, 0.42, 4.8], "300 to 350": [6.8, 0.395, 8.2, 0.43, 5.2], "350 to 400": [6.9, 0.388, 7.6, 0.42, 8.0], "400 to 450": [6.7, 0.36, 6.4, 0.4, 7.5], "450 to 500": [6.5, 0.34, 5.4, 0.38, 8.8], "500 to 550": [6.2, 0.318, 4.4, 0.36, 10.0], "550 to 600": [5.9, 0.289, 3.4, 0.33, 11.2], "600 to 650": [5.3, 0.282, 2.7, 0.31, 10.6], "650 to 700": [4.8, 0.259, 2.1, 0.28, 7.4], "700 to 750": [4.7, 0.257, 1.8, 0.26, 7.0], "750 to 800": [4.3, 0.261, 1.5, 0.23, 4.4], "800 to 850": [3.6, 0.249, 1.0, 0.18, 3.2], "850 to 900": [2.6, 0.191, 0.5, 0.12, 2.4], "900 to 950": [1.5, 0.129, 0.2, 0.06, 1.6], "950 to 1000": [0.3, 0.06, 0.0, 0.02, 0.2]}}, "dielectric_response": {"method": "Perturbation theory in r²SCAN+rVV10 by our DFT code, on a shifted 2×2×2 mesh, with the ions' part from the harmonic modes at Γ. One soft mode can dominate that part in a cell, so these are medians over every cell.", "known_error": "These weren't themselves checked against measurements. In 356 oxide cells both constants were a median 2% above those of a method in VASP, whose static constant erred by about 25% against measured oxides. That one was 1.6 to 1.8 times too high for five of nine films with much La or Zr, and only 0.4 to 0.6 of the four highest measured constants, those of Nb₂O₅, SrTa₂O₆, LaLuO₃ and a bismuth borate.", "electronic_dielectric_constant": 4.86, "static_dielectric_constant": 17.6, "mean_born_charges_e": {"Al": 2.79, "Hf": 4.58, "N": -2.88, "O": -2.39, "Zr": 4.73}}, "run_times": ["r²SCAN+rVV10 relaxation, perturbation theory with a field and Allen–Feldman sums in our DFT code, 6 runs (100 to 102 atoms): 481 to 648 s each on 16 vCPUs (AMD EPYC)."]}